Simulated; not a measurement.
{"formula": "SrMgAgAu2", "space_group": "I-4m2", "property": "orbital make-up of the electronic states", "method": {"name": "r²SCAN, with Löwdin's projections of the states", "program": "our DFT code", "known_error": "In our tests on 61 crystals, our DFT code and VASP agreed within 0.05 eV on a centre and 1 point on a share nine times in ten, but another choice of orbitals often changes a share by 10 to 60% of itself, and typically moves a centre by 0.1 eV, or by 0.3 for an early metal's d and 0.7 for a metal's p."}, "notes": ["Our DFT code projects the states on free atoms' orbitals, made orthogonal by Löwdin's method, and our own script averages over energy, so counts and shares are approximate.", "A shell's centre is the mean energy of the middle 80% of its filled states, over all its element's atoms, and its marks are the means around their 10% and 90% points. Its count includes its share of the bonds, so a formally empty shell has one too.", "Energies are from the Fermi level, and states are counted down to −12 eV. A shell may have gaps between its marks, so its centre is a mean and needn't be a level. Weight in a distant band can pull a mark far out, and the centre too.", "Densities of states are of both spins, and are converged to about 5%, except beside narrow peaks and in dips. Those at the Fermi level are averaged over about 0.1 eV, so beside a steep edge they take in its tail.", "The empty d shell of Sr is projected on for the shares, and not for the counts.", "The d shell of Sr is wide enough to take in part of the neighbours' states, so its weight at the Fermi level can be too high.", "These states are calculated without spin–orbit coupling, which would split Au 5d."], "caution": "Some of these results are doubtful; see the notes after them.", "structure": {"cell": {"a": 4.197, "c": 13.032}, "sites": [["Sr", "2a", 0, 0, 0], ["Mg", "2c", 0, 0.5, 0.25], ["Ag", "2d", 0, 0.5, 0.75], ["Au", "4e", 0, 0, 0.3931]], "relaxed_in": "r²SCAN", "starting_structure": "a calculated one from the Alexandria database"}, "values": {"filled_shells": {"Ag 4d": {"electrons_per_atom": 9.9, "centre_eV": -4.85, "lower_mark_eV": -5.8, "upper_mark_eV": -3.4}, "Au 5d": {"electrons_per_atom": 9.8, "centre_eV": -4.72, "lower_mark_eV": -5.8, "upper_mark_eV": -3.5}}, "states_at_the_fermi_level_per_eV_per_atom": 0.35, "mean_states_per_eV_per_atom_in_ranges_from_the_fermi_level": {"−1.5 to 0 eV": 0.31, "−0.3 to 0 eV": 0.37, "0 to 0.3 eV": 0.35, "0 to 1.5 eV": 0.44}, "shares_at_the_fermi_level_percent": {"Sr 4d": 26, "Au 5d": 6, "Ag 4d": 2, "the rest": 66}, "states_at_the_fermi_level_per_eV_per_atom_of_its_element": {"Sr 4d": 0.46, "Ag 4d": 0.035, "Au 5d": 0.049}}, "ground_state": {"method": "r²SCAN", "program": "our DFT code", "energy_above_hull_meV_per_atom": 25, "magnetic_order": "none"}, "notes_on_the_results": {"notes": ["Within 1.5 eV of the Fermi level the density of states, per eV and atom and averaged over about 0.1 eV, is highest (0.50) at +0.55 eV. Within 1.5 eV of the Fermi level it is lowest (0.22) at −0.90 eV.", "The rest of the states lies in shells that aren't named, such as most elements' outer s, or in no orbital, as between the atoms. At the Fermi level it is so large that the named shells are a poor description. Most metals' empty p shells aren't projected on, so their neighbours' counts and shares take in part of that weight."]}, "run_times": {"this_property": ["Our DFT code, r²SCAN single point with density of states, 2 runs (5 atoms, 9×9×9 k-mesh, 17×17×17 k-mesh for the density of states): 23 to 25 s each on 16 vCPUs (AMD EPYC).", "Of these, the runs added for the analysis of the shells (methods run: r²SCAN) used 6.7 vCPU-minutes.", "Of these, the runs added for the analysis of the Fermi level (methods run: r²SCAN) used 6.1 vCPU-minutes.", "A calculation may also rest on runs that weren't added for it."]}}